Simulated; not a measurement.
{"material": "amorphous Hf₅₈Ta₃₁Nb₁₁ oxide", "family": "amorphous high-κ oxides", "design": {"base": "Hf", "second": "Ta", "second_percent": 31, "third": "Nb", "third_percent": 11, "fourth": null, "fourth_percent": 0, "nitrogen": 0}, "nominal_atomic_percent": {"Hf": 18.07, "Nb": 3.43, "O": 68.85, "Ta": 9.66}, "method": "One cell of this glass, which learned potentials quenched from the melt and DFT then relaxed. One cell's values scatter about the glass's. Springs kept the hot anions from pairing. So fast a quench leaves more disorder than a real glass has, and the composition may really crystallise or unmix. VASP then calculated the cells in r²SCAN+rVV10 at one k-point, without spin. A cell counts as relaxed if no force is over 0.15 eV/Å. A learned potential proposes how the ions follow a strain or a field, and directions in which it slides are pinned. That can leave one cell's modulus a fifth too high. The moduli are Voigt's averages, an upper bound. Neighbours are counted within 1.32 times the cation's usual distance to its three nearest anions, and their means are over the cations. The mean bond length averages each kind of bond's median. The formation energy is from the elements' crystals and molecules, whose runs had their own cutoff and k-meshes, with no correction. The electrons' responses are plain r²SCAN's. The spectrum is of independent electrons on a finer mesh, with the empty bands raised by HSE06's shift. Tauc's line is fitted where α is 30,000 to 200,000 per cm, and no gap is given where it ends well below the cells' lowest transitions. The index is at 633 nm, from ε∞ in a finite field, with that spectrum's dispersion.", "check_against_measurements": {"summary": "Against measurements on dense films and bulk glasses of oxides and oxynitrides, this method's mean error, and its root-mean-square error in a change, were: density 1% low and 5% (45 cases); Young's modulus 18% low and 21% (29 cases); index 1% high and 3% (34 cases); dielectric constant κ 3% low and 37% (76 cases); Tauc gap 13% low and 23% (31 cases, and 1 with no value). Over amorphous materials of all sorts, they were 1% high and 2% for 50 bond lengths, and 1% high and 13% for 53 coordination numbers. No formation energy or thermal conductivity was compared.", "properties": {"density": {"bar": "met", "least_change_taken_as_resolved": "12%"}, "Young's modulus": {"bar": "missed, with an error in a change of 21% (23% among films), against a bar of 11% and 64% for predicting no change", "least_change_taken_as_resolved": "26%"}, "refractive index": {"bar": "missed, with an error in a change of 4.1% among films, against a bar of 3.5% and 19% for predicting no change", "least_change_taken_as_resolved": "7%"}, "dielectric constant κ": {"bar": "missed, with an error in a change of 37% (45% among films), against a bar of 15% and 90% for predicting no change", "least_change_taken_as_resolved": "57%"}, "Tauc gap": {"bar": "missed, with an error in a change of 23%, against a bar of 9% and 39% for predicting no change", "least_change_taken_as_resolved": "26%"}, "mean bond length": {"bar": "missed, with an error in a change of 2.7% among films, against a bar of 2% and 22% for predicting no change", "least_change_taken_as_resolved": "4%"}, "mean coordination number": {"bar": "missed, with an error in a change of 13% (15% among films), against a bar of 10% and 69% for predicting no change", "least_change_taken_as_resolved": "17%"}}}, "atoms_in_the_cell": {"Hf": 18, "Nb": 4, "O": 71, "Ta": 10}, "density_g_per_cm3": 8.458, "youngs_modulus_gpa": 132.932, "mean_coordination": 6.312, "mean_bond_length_angstrom": 2.062, "formation_energy_ev_per_atom": -3.374, "static_dielectric_constant": 20.945, "refractive_index": 2.165, "tauc_gap_ev": 4.305, "bulk_modulus_gpa": 119.853, "shear_modulus_gpa": 50.539, "electronic_dielectric_constant": 4.51, "hse06_gap_between_levels_at_gamma_ev": 4.321, "failures": [], "structure_from_the_learned_potential": {"cubic_cell_side_angstrom": 10.891, "positions_angstrom": {"Hf": [[6.986, 2.117, 7.678], [9.686, 4.497, 3.095], [4.014, 3.604, 6.48], [7.074, 9.365, 3.339], [0.56, 4.867, 5.991], [4.199, 10.272, 1.098], [6.339, 4.265, 9.911], [6.084, 4.587, 2.576], [4.401, 0.751, 4.989], [9.542, 10.013, 5.294], [9.734, 1.31, 2.086], [2.046, 10.887, 6.976], [3.888, 1.542, 9.056], [1.67, 2.483, 4.027], [1.808, 10.362, 3.163], [4.956, 9.528, 8.108], [8.165, 5.126, 6.429], [9.548, 4.672, 9.26]], "Nb": [[1.32, 6.652, 0.336], [7.39, 1.798, 4.523], [0.278, 9.977, 0.153], [3.861, 7.046, 3.08]], "O": [[9.882, 10.166, 1.386], [1.264, 1.216, 8.473], [4.607, 5.369, 3.83], [3.859, 7.731, 7.848], [3.221, 10.532, 8.706], [2.715, 2.659, 10.21], [2.161, 6.411, 2.354], [2.443, 8.502, 3.564], [9.288, 7.746, 10.385], [3.562, 2.768, 4.653], [3.815, 7.171, 5.228], [1.362, 4.757, 0.594], [5.062, 3.176, 8.386], [8.343, 8.274, 2.211], [2.101, 10.404, 1.078], [5.328, 5.942, 9.565], [10.085, 4.026, 7.32], [8.115, 5.161, 10.56], [4.803, 9.045, 10.198], [10.225, 9.88, 9.305], [0.213, 1.091, 0.37], [0.398, 0.964, 3.381], [7.968, 5.333, 2.192], [8.986, 1.421, 8.284], [7.874, 10.551, 10.082], [7.038, 5.236, 4.561], [5.752, 2.028, 5.953], [7.031, 2.284, 9.822], [8.632, 0.229, 3.759], [9.632, 5.339, 5.066], [1.108, 6.683, 4.967], [5.747, 0.56, 8.363], [3.37, 1.703, 7.041], [3.8, 0.028, 3.014], [2.079, 2.486, 2.055], [0.059, 9.178, 3.961], [5.347, 5.027, 6.513], [8.181, 8.744, 4.83], [4.216, 10.151, 6.29], [1.015, 8.266, 9.884], [6.269, 2.747, 3.437], [1.696, 8.95, 6.611], [6.714, 7.394, 0.441], [6.216, 10.331, 1.557], [10.824, 0.412, 6.508], [0.766, 8.295, 1.399], [6.954, 9.098, 8.144], [9.19, 6.303, 8.013], [0.03, 6.009, 9.879], [7.106, 6.877, 6.506], [10.34, 6.343, 2.269], [2.57, 5.047, 6.594], [7.997, 2.946, 5.989], [4.149, 8.33, 1.629], [4.841, 6.066, 1.597], [7.89, 1.574, 1.392], [9.565, 8.883, 7.231], [5.815, 3.756, 0.826], [5.723, 7.865, 3.776], [8.022, 0.144, 6.491], [0.795, 6.675, 7.51], [6.205, 0.137, 4.298], [2.984, 6.734, 10.551], [0.709, 4.228, 3.972], [10.822, 3.124, 9.552], [4.811, 0.955, 10.865], [10.336, 3.242, 1.599], [0.926, 2.806, 6.099], [7.647, 4.105, 8.21], [2.265, 0.483, 4.935], [8.932, 2.693, 3.619]], "Ta": [[2.515, 7.272, 6.684], [1.221, 2.895, 0.4], [10.722, 2.06, 7.674], [10.406, 7.724, 8.698], [6.813, 0.802, 0.142], [8.406, 6.933, 0.964], [5.782, 6.446, 5.32], [8.443, 10.195, 8.216], [4.867, 7.217, 10.833], [0.694, 7.462, 3.319]]}}, "structure_relaxed_by_dft": {"cubic_cell_side_angstrom": 10.863, "positions_angstrom": {"Hf": [[6.973, 2.121, 7.662], [9.65, 4.487, 3.113], [4.038, 3.591, 6.45], [7.074, 9.347, 3.318], [0.547, 4.86, 5.994], [4.183, 10.259, 1.091], [6.296, 4.254, 9.884], [6.057, 4.562, 2.57], [4.387, 0.746, 4.964], [9.525, 9.999, 5.286], [9.698, 1.309, 2.087], [2.058, 10.846, 6.951], [3.842, 1.542, 9.023], [1.659, 2.476, 4.039], [1.793, 10.346, 3.151], [4.961, 9.494, 8.078], [8.077, 5.132, 6.421], [9.507, 4.649, 9.234]], "Nb": [[1.302, 6.625, 0.339], [7.374, 1.78, 4.528], [0.262, 9.933, 0.164], [3.839, 7.03, 3.056]], "O": [[9.831, 10.144, 1.396], [1.352, 1.25, 8.452], [4.581, 5.341, 3.819], [3.895, 7.693, 7.802], [3.228, 10.487, 8.68], [2.718, 2.673, 10.205], [2.137, 6.382, 2.358], [2.419, 8.48, 3.55], [9.259, 7.758, 10.338], [3.563, 2.755, 4.635], [3.796, 7.143, 5.197], [1.347, 4.74, 0.607], [5.041, 3.17, 8.375], [8.335, 8.225, 2.209], [2.091, 10.371, 1.069], [5.315, 5.94, 9.512], [10.065, 4.0, 7.323], [8.065, 5.173, 10.517], [4.793, 9.029, 10.153], [10.21, 9.873, 9.258], [0.215, 1.085, 0.376], [0.373, 0.962, 3.399], [7.95, 5.284, 2.15], [8.968, 1.435, 8.264], [7.885, 10.548, 10.064], [7.05, 5.313, 4.471], [5.748, 1.988, 5.946], [7.034, 2.296, 9.795], [8.608, 0.224, 3.739], [9.591, 5.316, 5.084], [1.112, 6.67, 4.984], [5.752, 0.56, 8.352], [3.393, 1.685, 6.996], [3.788, 0.011, 3.006], [2.087, 2.447, 2.074], [0.067, 9.165, 3.971], [5.483, 4.906, 6.419], [8.17, 8.723, 4.814], [4.193, 10.116, 6.271], [1.008, 8.24, 9.854], [6.247, 2.74, 3.454], [1.672, 8.907, 6.629], [6.694, 7.394, 0.43], [6.196, 10.297, 1.541], [10.811, 0.412, 6.522], [0.741, 8.276, 1.402], [6.958, 9.069, 8.126], [9.156, 6.279, 7.976], [10.858, 5.991, 9.878], [7.036, 6.91, 6.5], [10.329, 6.305, 2.254], [2.596, 5.036, 6.563], [7.959, 2.974, 5.975], [4.097, 8.309, 1.595], [4.835, 6.062, 1.594], [7.85, 1.588, 1.413], [9.549, 8.875, 7.197], [5.769, 3.73, 0.822], [5.702, 7.864, 3.745], [8.008, 0.18, 6.449], [0.806, 6.612, 7.527], [6.191, 0.125, 4.279], [2.966, 6.686, 10.516], [0.699, 4.22, 3.981], [10.804, 3.112, 9.543], [4.791, 0.961, 10.821], [10.308, 3.241, 1.608], [0.946, 2.806, 6.108], [7.624, 4.103, 8.198], [2.253, 0.483, 4.92], [8.923, 2.678, 3.642]], "Ta": [[2.508, 7.225, 6.679], [1.22, 2.877, 0.427], [10.728, 2.067, 7.687], [10.36, 7.711, 8.665], [6.791, 0.817, 0.137], [8.382, 6.892, 0.945], [5.756, 6.457, 5.275], [8.425, 10.198, 8.199], [4.847, 7.206, 10.789], [0.679, 7.439, 3.328]]}}, "run_times": ["melt and quench on the learned potential PET-MAD-S 1.6 (with VASP's single points, to correct its pressure), 6 runs (96 to 103 atoms): 7,027 to 13,210 s each on 4 vCPUs (AMD EPYC).", "r²SCAN+rVV10 relaxation in VASP, 6 runs (96 to 103 atoms): 538 to 1,290 s each on 16 vCPUs (AMD EPYC, Intel Xeon).", "r²SCAN response to a field in VASP, 4 runs (96 to 103 atoms): 1,152 to 2,852 s each on 16 vCPUs (AMD EPYC, Intel Xeon).", "r²SCAN+rVV10 force constants in VASP, 4 runs (96 to 103 atoms): 725 to 1,122 s each on 16 vCPUs (AMD EPYC).", "r²SCAN+rVV10 elastic constants in VASP, 6 runs (96 to 103 atoms): 979 to 1,627 s each on 16 vCPUs (AMD EPYC, Intel Xeon).", "HSE06 levels in VASP, 4 runs (96 to 103 atoms): 155 to 400 s each on 16 vCPUs (AMD EPYC, Intel Xeon).", "r²SCAN optical spectrum in VASP, 4 runs (96 to 103 atoms): 604 to 1,166 s each on 16 vCPUs (AMD EPYC, Intel Xeon)."]}